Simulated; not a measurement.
{"formula": "NiP2O7", "space_group": "P-1", "property": "magnetic ground state among collinear orders", "method": {"name": "r²SCAN+U (U = 2.4 eV on Ni)", "program": "dft", "known_error": "On oxides and halides with a U in our tests, it told rightly whether a magnet has a net moment or is an antiferromagnet in 158 of 184, missed measured ordered moments by 0.3 μB on average, and gave an order to 10 of 11 that really have none. Its competing phases and elements may have used any of our builds. Put on one zero, their energies agreed within 0.13 meV per atom in nine of ten, but about one magnetic run in fifty ended in another state."}, "notes": ["The moments are spins alone, and a site's is that within a sphere whose radius is about 0.4 of its atom's shortest bond.", "A label such as O1 counts that element's sites, in the structure's order.", "In our tests on oxides, the gap in r²SCAN with a U missed measured ones by 0.5 eV on average, and was about as often too wide as too narrow."], "caution": "Some of these results are doubtful; see the notes after them.", "structure": {"cell": {"a": 6.441, "b": 6.516, "c": 6.695, "alpha": 89.3, "beta": 113.36, "gamma": 94.08}, "sites": [["Ni", "2i", 0.1045, 0.357, 0.2044], ["P", "2i", 0.2216, 0.8524, 0.2454], ["P", "2i", 0.3487, 0.6137, 0.6572], ["O", "2i", 0.0603, 0.6688, 0.1305], ["O", "2i", 0.118, 0.0527, 0.2378], ["O", "2i", 0.1917, 0.6619, 0.7643], ["O", "2i", 0.2522, 0.4145, 0.5248], ["O", "2i", 0.3494, 0.7938, 0.4927], ["O", "2i", 0.4002, 0.9054, 0.1509], ["O", "2i", 0.4091, 0.4007, 0.1879]], "relaxed_in": "r²SCAN+U (U = 2.4 eV on Ni)", "starting_structure": "a calculated one from the Alexandria database"}, "values": {"magnetic_order": "ferromagnetic", "kind_of_order_is_decided_in_this_method": true, "net_moment_μB_per_formula_unit": 4.0, "magnetisation_T": 0.36, "site_moments_μB": {"Ni": 1.85, "O1": 0.11, "O2": 0.23, "O3": 0.28, "O4": 0.31, "O6": 0.51, "O7": 0.19}, "list_of_orders": [{"order": "parallel spins", "energy_meV_per_magnetic_atom": 0}, {"order": "spins opposed in all of the Ni–Ni pairs at 3.18 Å, none at 5.24 Å and none at 5.29 Å", "energy_meV_per_magnetic_atom": 7.0}, {"order": "spins opposed in half of the Ni–Ni pairs at 3.18 Å, half at 5.24 Å and none at 5.29 Å", "energy_meV_per_magnetic_atom": 15.0}, {"order": "spins opposed in all of the Ni–Ni pairs at 3.18 Å, all at 5.24 Å and none at 5.29 Å", "energy_meV_per_magnetic_atom": 17.1}]}, "ground_state": {"method": "r²SCAN+U", "program": "dft", "energy_above_hull_meV_per_atom": 222}, "notes_on_the_results": {"notes": ["By their coarse meshes of k-points, the list's energies can be several meV off.", "Another structure of this formula, one from the Materials Project in space group P2_1, lies 30 meV per atom below the crystal.", "This is the lowest state found from 18 collinear starts. The list's distances and energies, per Ni, are from rougher runs with fewer k-points, on the structure relaxed from parallel spins. The list leaves out further states, from +18.2 up.", "The electrons with a U may settle in several states, and this is the lowest that a search found in this cell."]}}